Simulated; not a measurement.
{"formula": "TbRuB2", "space_group": "Pnma", "property": "surface energy and work function", "of": {"face": "(1 0 1)", "termination": "Tb2Ru, with 2 B at 0.77 Å beneath it as cut"}, "method": {"name": "r²SCAN on a slab", "program": "our DFT code", "known_error": "In our r²SCAN tests, work functions were 0.2 eV too low on average and up to 0.7 (37 faces of 16 crystals), and five elements' mean surface energies within 21% of measurement; compounds' are untested."}, "notes": ["The surface stress is rough: in our test on one face of a metal, it went from 0.8 to 1.9 N/m with the mesh and the thickness.", "The cut breaks 21.7 Tb–Ru (2.92 to 3.22 Å), 17.3 Tb–B (2.64 to 2.96 Å), 13.0 Tb–Tb (3.15 to 3.37 Å), 8.7 Ru–B (2.26 Å) and 4.3 Ru–Ru (3.07 Å) bonds per nm², for the two new faces together.", "The slab is bare and stoichiometric. A learned potential (PET-OMat) chose its cut and starting positions, from which r²SCAN relaxed it. A reconstruction may have been missed, and no other thickness was tried.", "The remaining notes are on the crystal's structure and ground state.", "Tb is calculated as trivalent, with its 4f electrons held in the core, so their moment and levels are left out. Its PAW file is pslibrary's, regenerated with an added f projector that was set by agreement with VASP."], "values": {"surface_energy_J_per_m2": 1.77, "work_function_eV": 2.45, "tensile_surface_stress_averaged_over_directions_N_per_m": 2.5, "outer_atoms_move_out_from_slab_middle_A": {"Tb": 0.03, "Ru": -0.29}}, "structure": {"cell": {"a": 5.899, "b": 5.318, "c": 6.364}, "sites": [["Tb", "4c", 0.0092, 0.25, 0.1624], ["Ru", "4c", 0.1827, 0.25, 0.6822], ["B", "8d", 0.1295, 0.5847, 0.4598]], "relaxed_in": "r²SCAN", "starting_structure": "a calculated one from the Materials Project", "slab": {"atoms": 48, "thickness_A": 13.0, "surface_cell": {"a": 5.32, "b": 8.68, "gamma": 90.0}}}, "ground_state": {"method": "r²SCAN", "program": "our DFT code", "energy_above_hull_meV_per_atom": 3, "magnetic_order_without_4f_moments": "none"}, "run_times": {"this_property": ["The learned potential PET-OMat, first guess at the structure, which DFT may not use (16 atoms): 14 s on 4 vCPUs (AMD EPYC).", "The learned potential PET-OMat, screening and relaxations of candidate slabs, 3 runs (at most 112 atoms): from 63 s (1 face) to 2.4 min (14 faces) on 16 vCPUs, summing to 4.5 min.", "Our DFT code, r²SCAN relaxation in a fixed cell, 4 runs (cell with vacuum): from 44 s (32 atoms, 42 k-points, 6 steps) to 66 s (32 atoms, 42 k-points, 7 steps) on 16 vCPUs (Intel Xeon), summing to 3.6 min.", "Our DFT code, r²SCAN single point, 7 runs: from 23 s (16 atoms, 1,089 k-points) to 87 s (48 atoms, 77 k-points, cell with vacuum) on 16 vCPUs, summing to 5.5 min.", "Together these used 3.7 vCPU-hours.", "These runs were for 4 cuts of its faces together."]}}